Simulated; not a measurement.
{"formula": "La2Rh4GaSb3", "space_group": "P-4m2", "property": "plasma frequency and Fermi velocity", "method": {"name": "r²SCAN", "program": "The DFT code and BoltzTraP2 26.3.1", "known_error": "In our tests on 28 metals, its plasma frequencies missed the measured ones by 13% in the median and were mostly too high, most of all in the magnets Fe and FeSn, at 1.7 and 2.6 times the measured."}, "notes": ["BoltzTraP2 interpolated the bands from 1560 irreducible k-points. The sums over the Fermi surface are at 300 K, without spin–orbit coupling. The plasma frequency is Drude's, unscreened. All electrons are taken to have one mean free path λ, which isn't calculated. Correlations that make electrons heavier are left out.", "These are the figures of the magnetic order that is given, and can change much with that order.", "The remaining notes are on the crystal's structure and ground state.", "The magnetic orders were compared without spin–orbit coupling, which is strong on Rh, and can change which is lowest."], "caution": "The crystal's structure or ground state is in some doubt; see the notes after the results.", "structure": {"cell": {"a": 4.445, "c": 10.621}, "sites": [["La", "2g", 0, 0.5, 0.2574], ["Rh", "1a", 0, 0, 0], ["Rh", "1b", 0.5, 0.5, 0], ["Rh", "2g", 0, 0.5, 0.6232], ["Ga", "1c", 0.5, 0.5, 0.5], ["Sb", "1d", 0, 0, 0.5], ["Sb", "2g", 0, 0.5, 0.8665]], "relaxed_in": "r²SCAN", "starting_structure": "a calculated one from the Alexandria database"}, "values": {"plasma_frequency_eV": 3.4, "rms_fermi_velocity_1e5_m_per_s": 4.02, "resistivity_times_mean_free_path_1e-16_ohm_m2": 18.2, "lowest_plasma_frequency_eV": 2.08, "highest_plasma_frequency_eV": 3.9, "resistivity_times_mean_free_path_along_best_axis_1e-16_ohm_m2": 13.9, "resistivity_times_mean_free_path_along_worst_axis_1e-16_ohm_m2": 46.1, "spin_polarisation_of_current_percent": 6}, "ground_state": {"method": "r²SCAN", "program": "dft", "energy_above_hull_meV_per_atom": 3, "magnetic_order": "ferromagnetic", "kind_of_order_is_decided_in_this_method": false}, "notes_on_the_results": {"notes": ["The plasma frequency is 3.90 eV in the ab plane and 2.08 along c, with a root mean square of 3.40.", "The resistivity times λ is 13.9 × 10⁻¹⁶ Ω m² in the ab plane and 46.1 along c, with a harmonic mean of 18.2.", "The mean plasma frequency is 2.48 eV for the majority spin and 2.33 eV for the minority spin, which add in squares. In these sums the two spins have 0.35 and 0.23 states per eV and atom, with root-mean-square velocities of 3.77 and 4.38 × 10⁵ m/s. With one relaxation time, the current's spin polarisation is 6%, in favour of the majority spin.", "The remaining notes are on the crystal's structure and ground state.", "The magnetic order is undecided, since the lowest states are too close to rank with confidence. DFT often gives a metal weak moments that the real one lacks, so this one's may not be real."]}, "run_times": {"this_property": ["r²SCAN single point with band energies, 11 runs (10 atoms, 512 k-points, spin-polarised): from 28 s (bands at 50 k-points) to 84 s (bands at 320 k-points) on 16 vCPUs (AMD EPYC), summing to 12 min.", "BoltzTraP2, band interpolation and Boltzmann transport, 5 runs (10 atoms, 15 bands): from 5 s (50 irreducible k-points) to 20 s (1,560 irreducible k-points) on 4 vCPUs (AMD EPYC), summing to 44 s.", "Together these used 3.2 vCPU-hours."]}}